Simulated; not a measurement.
{"series": "A film of tetragonal (P4mm) PbTiO₃ (001), 17 cation planes thick, ending in PbO, at −1% strain, between two like electrodes", "what_changes": "both electrodes", "about": "These values are gathered from the members' own records, and the series may have further members that aren't given here. A pair of members is compared in the methods that have both. The methods disagree on it if two put it in opposite orders, each by more than any stated margin, and it's otherwise too close to tell if one is within that margin. Signs are counted likewise. A percentage is null where the mean size is within the margin. Agreement between methods doesn't show that they're right.", "quantities": [{"quantity": "the electron barrier at the top electrode, with the polarisation pointing towards it, with HSE06's band edges, in eV", "methods_and_checks": ["Each is a shorted, periodic stack at 0 K, relaxed in r²SCAN+rVV10 in VASP from one domain, with interfaces that the learned potential PET-MAD proposed. The other methods are single points on that structure. The electrodes are strained onto the film, by amounts and in cells that can differ between members. An alloy is one ordered arrangement. A stack with an electrode of pure Fe, Co or Ni has collinear spin, and any other has no spin, even if it's magnetic. A barrier is the distance from the Fermi level to the film's band edge, extrapolated to its outermost cations along the straight line of the electrostatic potential at its middle's atoms, whose slope is the field. In a polar (001) fluorite that line is fitted with a tail from each face, which falls to 31% a plane, so its field is the one that the middle would have without the faces' distortions. The values with HSE06's edges are r²SCAN+rVV10's, moved by HSE06's shift of the edge in the film's bulk, so for one bulk their changes are r²SCAN+rVV10's own. These ideal interfaces miss our marks against measured ones, which are rough, oxidised and full of defects. Our 52 barriers with HSE06's edges are a mean of 0.6 eV (28%) off, counting three that we couldn't calculate as wholly wrong, and their changes between electrodes 0.47 eV (94%), with 71% of signs right. In GaN the Fermi level always came out too near the valence band, by up to 1.2 eV. In our own tests, HSE06 in the whole stack differed from its edges alone by a mean of 0.15 eV, and by up to 0.7 (25%). An electrode twice as thick moved two stacks' barriers by up to 0.07 eV (3%), and Quantum ESPRESSO matched VASP's PBEsol barriers to a mean of 0.01 eV (under 1%). Faces of nearly the same energy can have very different barriers, and the search can miss a lower one. Between HfO₂, Hf₀.₅Zr₀.₅O₂ and ZrO₂ on one electrode, beyond the usual shift between those films, 30% of the barriers differed by over 0.25 eV (14% of their mean), and the worst by 2.5 eV, which can reverse the change on switching. So such a difference may come from the face that was found, and not from the film or electrode."], "members": [{"member": "Pt(001)", "note": "Its cell has 15 Å², with an electrode strained by up to 2%.", "HSE06's edges on r²SCAN+rVV10's line-up": 1.51}, {"member": "RuO₂-ended SrRuO₃(001)", "note": "Its cell has 15 Å², with an electrode strained by up to 2%. It has doubts on the k-mesh, spin and carriers that may spill into the film in r²SCAN+rVV10.", "HSE06's edges on r²SCAN+rVV10's line-up": 0.43}]}, {"quantity": "the electron barrier at the top electrode, with the polarisation pointing towards it, in eV", "methods_and_checks": ["Each is a shorted, periodic stack at 0 K, relaxed in r²SCAN+rVV10 in VASP from one domain, with interfaces that the learned potential PET-MAD proposed. The other methods are single points on that structure. The electrodes are strained onto the film, by amounts and in cells that can differ between members. An alloy is one ordered arrangement. A stack with an electrode of pure Fe, Co or Ni has collinear spin, and any other has no spin, even if it's magnetic. A barrier is the distance from the Fermi level to the film's band edge, extrapolated to its outermost cations along the straight line of the electrostatic potential at its middle's atoms, whose slope is the field. In a polar (001) fluorite that line is fitted with a tail from each face, which falls to 31% a plane, so its field is the one that the middle would have without the faces' distortions. These ideal interfaces miss our marks against measured ones, which are rough, oxidised and full of defects. Our 52 barriers with HSE06's edges are a mean of 0.6 eV (28%) off, counting three that we couldn't calculate as wholly wrong, and their changes between electrodes 0.47 eV (94%), with 71% of signs right. In GaN the Fermi level always came out too near the valence band, by up to 1.2 eV. In our own tests, HSE06 in the whole stack differed from its edges alone by a mean of 0.15 eV, and by up to 0.7 (25%). An electrode twice as thick moved two stacks' barriers by up to 0.07 eV (3%), and Quantum ESPRESSO matched VASP's PBEsol barriers to a mean of 0.01 eV (under 1%). Faces of nearly the same energy can have very different barriers, and the search can miss a lower one. Between HfO₂, Hf₀.₅Zr₀.₅O₂ and ZrO₂ on one electrode, beyond the usual shift between those films, 30% of the barriers differed by over 0.25 eV (14% of their mean), and the worst by 2.5 eV, which can reverse the change on switching. So such a difference may come from the face that was found, and not from the film or electrode."], "members": [{"member": "Pt(001)", "note": "Its cell has 15 Å², with an electrode strained by up to 2%.", "r²SCAN+rVV10": 0.97, "PBEsol": 0.79, "LDA": 0.71, "RPBE": 0.8, "TASK": 1.15}, {"member": "RuO₂-ended SrRuO₃(001)", "note": "Its cell has 15 Å², with an electrode strained by up to 2%. It has doubts on the k-mesh, spin and carriers that may spill into the film in r²SCAN+rVV10.", "r²SCAN+rVV10": -0.11, "PBEsol": -0.22, "LDA": -0.24, "RPBE": -0.2, "TASK": -0.03}], "agreement": {"margin": 0.05, "all methods": {"on_each_member's_sign": {"agree": 1, "disagree": 0, "too_close_to_tell": 1}, "on_each_pair's_order": {"agree": 1, "disagree": 0}}, "PBEsol against r²SCAN+rVV10": {"on_each_member's_sign": {"agree": 2, "disagree": 0}, "on_each_pair's_order": {"agree": 1, "disagree": 0}, "mean_difference": -0.145, "mean_absolute_difference_as_percent_of_the_mean_size": 26.9, "mean_absolute_difference_in_changes_between_members_as_percent_of_their_mean_size": 6.5}, "LDA against r²SCAN+rVV10": {"on_each_member's_sign": {"agree": 2, "disagree": 0}, "on_each_pair's_order": {"agree": 1, "disagree": 0}, "mean_difference": -0.195, "mean_absolute_difference_as_percent_of_the_mean_size": 36.1, "mean_absolute_difference_in_changes_between_members_as_percent_of_their_mean_size": 12.0}, "RPBE against r²SCAN+rVV10": {"on_each_member's_sign": {"agree": 2, "disagree": 0}, "on_each_pair's_order": {"agree": 1, "disagree": 0}, "mean_difference": -0.13, "mean_absolute_difference_as_percent_of_the_mean_size": 24.1, "mean_absolute_difference_in_changes_between_members_as_percent_of_their_mean_size": 7.4}, "TASK against r²SCAN+rVV10": {"on_each_member's_sign": {"agree": 1, "disagree": 0, "too_close_to_tell": 1}, "on_each_pair's_order": {"agree": 1, "disagree": 0}, "mean_difference": 0.13, "mean_absolute_difference_as_percent_of_the_mean_size": 24.1, "mean_absolute_difference_in_changes_between_members_as_percent_of_their_mean_size": 9.3}}}, {"quantity": "the electron barrier at the top electrode, with the polarisation pointing away from it, with HSE06's band edges, in eV", "methods_and_checks": ["Each is a shorted, periodic stack at 0 K, relaxed in r²SCAN+rVV10 in VASP from one domain, with interfaces that the learned potential PET-MAD proposed. The other methods are single points on that structure. The electrodes are strained onto the film, by amounts and in cells that can differ between members. An alloy is one ordered arrangement. A stack with an electrode of pure Fe, Co or Ni has collinear spin, and any other has no spin, even if it's magnetic. A barrier is the distance from the Fermi level to the film's band edge, extrapolated to its outermost cations along the straight line of the electrostatic potential at its middle's atoms, whose slope is the field. In a polar (001) fluorite that line is fitted with a tail from each face, which falls to 31% a plane, so its field is the one that the middle would have without the faces' distortions. The values with HSE06's edges are r²SCAN+rVV10's, moved by HSE06's shift of the edge in the film's bulk, so for one bulk their changes are r²SCAN+rVV10's own. These ideal interfaces miss our marks against measured ones, which are rough, oxidised and full of defects. Our 52 barriers with HSE06's edges are a mean of 0.6 eV (28%) off, counting three that we couldn't calculate as wholly wrong, and their changes between electrodes 0.47 eV (94%), with 71% of signs right. In GaN the Fermi level always came out too near the valence band, by up to 1.2 eV. In our own tests, HSE06 in the whole stack differed from its edges alone by a mean of 0.15 eV, and by up to 0.7 (25%). An electrode twice as thick moved two stacks' barriers by up to 0.07 eV (3%), and Quantum ESPRESSO matched VASP's PBEsol barriers to a mean of 0.01 eV (under 1%). Faces of nearly the same energy can have very different barriers, and the search can miss a lower one. Between HfO₂, Hf₀.₅Zr₀.₅O₂ and ZrO₂ on one electrode, beyond the usual shift between those films, 30% of the barriers differed by over 0.25 eV (14% of their mean), and the worst by 2.5 eV, which can reverse the change on switching. So such a difference may come from the face that was found, and not from the film or electrode."], "members": [{"member": "Pt(001)", "note": "Its cell has 15 Å², with an electrode strained by up to 2%.", "HSE06's edges on r²SCAN+rVV10's line-up": 1.93}, {"member": "RuO₂-ended SrRuO₃(001)", "note": "Its cell has 15 Å², with an electrode strained by up to 2%. It has doubts on the k-mesh, spin and carriers that may spill into the film in r²SCAN+rVV10.", "HSE06's edges on r²SCAN+rVV10's line-up": 1.97}]}, {"quantity": "the electron barrier at the top electrode, with the polarisation pointing away from it, in eV", "methods_and_checks": ["Each is a shorted, periodic stack at 0 K, relaxed in r²SCAN+rVV10 in VASP from one domain, with interfaces that the learned potential PET-MAD proposed. The other methods are single points on that structure. The electrodes are strained onto the film, by amounts and in cells that can differ between members. An alloy is one ordered arrangement. A stack with an electrode of pure Fe, Co or Ni has collinear spin, and any other has no spin, even if it's magnetic. A barrier is the distance from the Fermi level to the film's band edge, extrapolated to its outermost cations along the straight line of the electrostatic potential at its middle's atoms, whose slope is the field. In a polar (001) fluorite that line is fitted with a tail from each face, which falls to 31% a plane, so its field is the one that the middle would have without the faces' distortions. These ideal interfaces miss our marks against measured ones, which are rough, oxidised and full of defects. Our 52 barriers with HSE06's edges are a mean of 0.6 eV (28%) off, counting three that we couldn't calculate as wholly wrong, and their changes between electrodes 0.47 eV (94%), with 71% of signs right. In GaN the Fermi level always came out too near the valence band, by up to 1.2 eV. In our own tests, HSE06 in the whole stack differed from its edges alone by a mean of 0.15 eV, and by up to 0.7 (25%). An electrode twice as thick moved two stacks' barriers by up to 0.07 eV (3%), and Quantum ESPRESSO matched VASP's PBEsol barriers to a mean of 0.01 eV (under 1%). Faces of nearly the same energy can have very different barriers, and the search can miss a lower one. Between HfO₂, Hf₀.₅Zr₀.₅O₂ and ZrO₂ on one electrode, beyond the usual shift between those films, 30% of the barriers differed by over 0.25 eV (14% of their mean), and the worst by 2.5 eV, which can reverse the change on switching. So such a difference may come from the face that was found, and not from the film or electrode."], "members": [{"member": "Pt(001)", "note": "Its cell has 15 Å², with an electrode strained by up to 2%.", "r²SCAN+rVV10": 1.4, "PBEsol": 1.17, "LDA": 1.12, "RPBE": 1.22, "TASK": 1.71}, {"member": "RuO₂-ended SrRuO₃(001)", "note": "Its cell has 15 Å², with an electrode strained by up to 2%. It has doubts on the k-mesh, spin and carriers that may spill into the film in r²SCAN+rVV10.", "r²SCAN+rVV10": 1.44, "PBEsol": 1.1, "LDA": 1.05, "RPBE": 1.18, "TASK": 1.72}], "agreement": {"margin": 0.05, "all methods": {"on_each_member's_sign": {"agree": 2, "disagree": 0}, "on_each_pair's_order": {"agree": 0, "disagree": 0, "too_close_to_tell": 1}}, "PBEsol against r²SCAN+rVV10": {"on_each_member's_sign": {"agree": 2, "disagree": 0}, "on_each_pair's_order": {"agree": 0, "disagree": 0, "too_close_to_tell": 1}, "mean_difference": -0.285, "mean_absolute_difference_as_percent_of_the_mean_size": 20.1, "mean_absolute_difference_in_changes_between_members_as_percent_of_their_mean_size": null}, "LDA against r²SCAN+rVV10": {"on_each_member's_sign": {"agree": 2, "disagree": 0}, "on_each_pair's_order": {"agree": 0, "disagree": 0, "too_close_to_tell": 1}, "mean_difference": -0.335, "mean_absolute_difference_as_percent_of_the_mean_size": 23.6, "mean_absolute_difference_in_changes_between_members_as_percent_of_their_mean_size": null}, "RPBE against r²SCAN+rVV10": {"on_each_member's_sign": {"agree": 2, "disagree": 0}, "on_each_pair's_order": {"agree": 0, "disagree": 0, "too_close_to_tell": 1}, "mean_difference": -0.22, "mean_absolute_difference_as_percent_of_the_mean_size": 15.5, "mean_absolute_difference_in_changes_between_members_as_percent_of_their_mean_size": null}, "TASK against r²SCAN+rVV10": {"on_each_member's_sign": {"agree": 2, "disagree": 0}, "on_each_pair's_order": {"agree": 0, "disagree": 0, "too_close_to_tell": 1}, "mean_difference": 0.295, "mean_absolute_difference_as_percent_of_the_mean_size": 20.8, "mean_absolute_difference_in_changes_between_members_as_percent_of_their_mean_size": null}}}, {"quantity": "the upward polarisation in the film's middle, as a share of the bulk's at the same strain, after relaxing from the upward state", "methods_and_checks": ["Each is a shorted, periodic stack at 0 K, relaxed in r²SCAN+rVV10 in VASP from one domain, with interfaces that the learned potential PET-MAD proposed. The other methods are single points on that structure. The electrodes are strained onto the film, by amounts and in cells that can differ between members. An alloy is one ordered arrangement. A stack with an electrode of pure Fe, Co or Ni has collinear spin, and any other has no spin, even if it's magnetic. The barriers' changes on switching also miss our mark. Eight are a mean of 0.7 eV (130%) from measured ones, which is worse than guessing no change. SrRuO₃'s screening length on BaTiO₃ is 2.1 and 3.4 times two measured ones. An electrode twice as thick moved two stacks' changes by 0.05 eV (14 and 10%). Faces of nearly the same energy can have very different barriers, and the search can miss a lower one. Between HfO₂, Hf₀.₅Zr₀.₅O₂ and ZrO₂ on one electrode, beyond the usual shift between those films, 30% of the barriers differed by over 0.25 eV (14% of their mean), and the worst by 2.5 eV, which can reverse the change on switching. So such a difference may come from the face that was found, and not from the film or electrode."], "members": [{"member": "Pt(001)", "note": "Its cell has 15 Å², with an electrode strained by up to 2%.", "r²SCAN+rVV10": 0.96}, {"member": "RuO₂-ended SrRuO₃(001)", "note": "Its cell has 15 Å², with an electrode strained by up to 2%. It has doubts on the k-mesh, spin and carriers that may spill into the film in r²SCAN+rVV10.", "r²SCAN+rVV10": 0.79}]}, {"quantity": "the top electrode's electron barrier with the polarisation pointing away from it, less that with it pointing towards it, in eV", "methods_and_checks": ["Each is a shorted, periodic stack at 0 K, relaxed in r²SCAN+rVV10 in VASP from one domain, with interfaces that the learned potential PET-MAD proposed. The other methods are single points on that structure. The electrodes are strained onto the film, by amounts and in cells that can differ between members. An alloy is one ordered arrangement. A stack with an electrode of pure Fe, Co or Ni has collinear spin, and any other has no spin, even if it's magnetic. A barrier is the distance from the Fermi level to the film's band edge, extrapolated to its outermost cations along the straight line of the electrostatic potential at its middle's atoms, whose slope is the field. In a polar (001) fluorite that line is fitted with a tail from each face, which falls to 31% a plane, so its field is the one that the middle would have without the faces' distortions. A cubic electrode on a perovskite starts from one registry in both polarities, and otherwise each polarity has its own lowest interfaces. A change in their bonding can outweigh the imperfect screening, and reverse the sign. The barriers' changes on switching also miss our mark. Eight are a mean of 0.7 eV (130%) from measured ones, which is worse than guessing no change. SrRuO₃'s screening length on BaTiO₃ is 2.1 and 3.4 times two measured ones. An electrode twice as thick moved two stacks' changes by 0.05 eV (14 and 10%). Faces of nearly the same energy can have very different barriers, and the search can miss a lower one. Between HfO₂, Hf₀.₅Zr₀.₅O₂ and ZrO₂ on one electrode, beyond the usual shift between those films, 30% of the barriers differed by over 0.25 eV (14% of their mean), and the worst by 2.5 eV, which can reverse the change on switching. So such a difference may come from the face that was found, and not from the film or electrode."], "members": [{"member": "Pt(001)", "note": "Its cell has 15 Å², with an electrode strained by up to 2%.", "r²SCAN+rVV10": 0.43, "PBEsol": 0.38, "LDA": 0.41, "RPBE": 0.42, "TASK": 0.56}, {"member": "RuO₂-ended SrRuO₃(001)", "note": "Its cell has 15 Å², with an electrode strained by up to 2%. It has doubts on the k-mesh, spin and carriers that may spill into the film in r²SCAN+rVV10.", "r²SCAN+rVV10": 1.54, "PBEsol": 1.32, "LDA": 1.29, "RPBE": 1.38, "TASK": 1.75}], "agreement": {"margin": 0.05, "all methods": {"on_each_member's_sign": {"agree": 2, "disagree": 0}, "on_each_pair's_order": {"agree": 1, "disagree": 0}}, "PBEsol against r²SCAN+rVV10": {"on_each_member's_sign": {"agree": 2, "disagree": 0}, "on_each_pair's_order": {"agree": 1, "disagree": 0}, "mean_difference": -0.135, "mean_absolute_difference_as_percent_of_the_mean_size": 13.7, "mean_absolute_difference_in_changes_between_members_as_percent_of_their_mean_size": 15.3}, "LDA against r²SCAN+rVV10": {"on_each_member's_sign": {"agree": 2, "disagree": 0}, "on_each_pair's_order": {"agree": 1, "disagree": 0}, "mean_difference": -0.135, "mean_absolute_difference_as_percent_of_the_mean_size": 13.7, "mean_absolute_difference_in_changes_between_members_as_percent_of_their_mean_size": 20.7}, "RPBE against r²SCAN+rVV10": {"on_each_member's_sign": {"agree": 2, "disagree": 0}, "on_each_pair's_order": {"agree": 1, "disagree": 0}, "mean_difference": -0.085, "mean_absolute_difference_as_percent_of_the_mean_size": 8.6, "mean_absolute_difference_in_changes_between_members_as_percent_of_their_mean_size": 13.5}, "TASK against r²SCAN+rVV10": {"on_each_member's_sign": {"agree": 2, "disagree": 0}, "on_each_pair's_order": {"agree": 1, "disagree": 0}, "mean_difference": 0.17, "mean_absolute_difference_as_percent_of_the_mean_size": 17.3, "mean_absolute_difference_in_changes_between_members_as_percent_of_their_mean_size": 7.2}}}, {"quantity": "the top electrode's effective screening length, in Å", "methods_and_checks": ["Each is a shorted, periodic stack at 0 K, relaxed in r²SCAN+rVV10 in VASP from one domain, with interfaces that the learned potential PET-MAD proposed. The other methods are single points on that structure. The electrodes are strained onto the film, by amounts and in cells that can differ between members. An alloy is one ordered arrangement. A stack with an electrode of pure Fe, Co or Ni has collinear spin, and any other has no spin, even if it's magnetic. A barrier is the distance from the Fermi level to the film's band edge, extrapolated to its outermost cations along the straight line of the electrostatic potential at its middle's atoms, whose slope is the field. In a polar (001) fluorite that line is fitted with a tail from each face, which falls to 31% a plane, so its field is the one that the middle would have without the faces' distortions. The effective screening length is ε₀ times the barrier's change on switching, over the displacement field's. A cubic electrode on a perovskite starts from one registry in both polarities, and otherwise each polarity has its own lowest interfaces. A change in their bonding can outweigh the imperfect screening, and reverse the sign. The barriers' changes on switching also miss our mark. Eight are a mean of 0.7 eV (130%) from measured ones, which is worse than guessing no change. SrRuO₃'s screening length on BaTiO₃ is 2.1 and 3.4 times two measured ones. An electrode twice as thick moved two stacks' changes by 0.05 eV (14 and 10%). Faces of nearly the same energy can have very different barriers, and the search can miss a lower one. Between HfO₂, Hf₀.₅Zr₀.₅O₂ and ZrO₂ on one electrode, beyond the usual shift between those films, 30% of the barriers differed by over 0.25 eV (14% of their mean), and the worst by 2.5 eV, which can reverse the change on switching. So such a difference may come from the face that was found, and not from the film or electrode."], "members": [{"member": "Pt(001)", "note": "Its cell has 15 Å², with an electrode strained by up to 2%.", "r²SCAN+rVV10": 0.02}, {"member": "RuO₂-ended SrRuO₃(001)", "note": "Its cell has 15 Å², with an electrode strained by up to 2%. It has doubts on the k-mesh, spin and carriers that may spill into the film in r²SCAN+rVV10.", "r²SCAN+rVV10": 0.088}]}, {"quantity": "the field along the polarisation, in MV/cm", "methods_and_checks": ["Each is a shorted, periodic stack at 0 K, relaxed in r²SCAN+rVV10 in VASP from one domain, with interfaces that the learned potential PET-MAD proposed. The other methods are single points on that structure. The electrodes are strained onto the film, by amounts and in cells that can differ between members. An alloy is one ordered arrangement. A stack with an electrode of pure Fe, Co or Ni has collinear spin, and any other has no spin, even if it's magnetic. A barrier is the distance from the Fermi level to the film's band edge, extrapolated to its outermost cations along the straight line of the electrostatic potential at its middle's atoms, whose slope is the field. In a polar (001) fluorite that line is fitted with a tail from each face, which falls to 31% a plane, so its field is the one that the middle would have without the faces' distortions. A cubic electrode on a perovskite starts from one registry in both polarities, and otherwise each polarity has its own lowest interfaces. A change in their bonding can outweigh the imperfect screening, and reverse the sign. The barriers' changes on switching also miss our mark. Eight are a mean of 0.7 eV (130%) from measured ones, which is worse than guessing no change. SrRuO₃'s screening length on BaTiO₃ is 2.1 and 3.4 times two measured ones. An electrode twice as thick moved two stacks' changes by 0.05 eV (14 and 10%). Faces of nearly the same energy can have very different barriers, and the search can miss a lower one. Between HfO₂, Hf₀.₅Zr₀.₅O₂ and ZrO₂ on one electrode, beyond the usual shift between those films, 30% of the barriers differed by over 0.25 eV (14% of their mean), and the worst by 2.5 eV, which can reverse the change on switching. So such a difference may come from the face that was found, and not from the film or electrode."], "members": [{"member": "Pt(001)", "note": "Its cell has 15 Å², with an electrode strained by up to 2%.", "r²SCAN+rVV10": -1.25, "PBEsol": -1.12, "LDA": -1.2, "RPBE": -1.23, "TASK": -1.63}, {"member": "RuO₂-ended SrRuO₃(001)", "note": "Its cell has 15 Å², with an electrode strained by up to 2%. It has doubts on the k-mesh, spin and carriers that may spill into the film in r²SCAN+rVV10.", "r²SCAN+rVV10": -4.63, "PBEsol": -3.96, "LDA": -3.86, "RPBE": -4.14, "TASK": -5.24}], "agreement": {"margin": 0.3, "all methods": {"on_each_member's_sign": {"agree": 2, "disagree": 0}, "on_each_pair's_order": {"agree": 1, "disagree": 0}}, "PBEsol against r²SCAN+rVV10": {"on_each_member's_sign": {"agree": 2, "disagree": 0}, "on_each_pair's_order": {"agree": 1, "disagree": 0}, "mean_difference": 0.4, "mean_absolute_difference_as_percent_of_the_mean_size": 13.6, "mean_absolute_difference_in_changes_between_members_as_percent_of_their_mean_size": 16.0}, "LDA against r²SCAN+rVV10": {"on_each_member's_sign": {"agree": 2, "disagree": 0}, "on_each_pair's_order": {"agree": 1, "disagree": 0}, "mean_difference": 0.41, "mean_absolute_difference_as_percent_of_the_mean_size": 13.9, "mean_absolute_difference_in_changes_between_members_as_percent_of_their_mean_size": 21.3}, "RPBE against r²SCAN+rVV10": {"on_each_member's_sign": {"agree": 2, "disagree": 0}, "on_each_pair's_order": {"agree": 1, "disagree": 0}, "mean_difference": 0.255, "mean_absolute_difference_as_percent_of_the_mean_size": 8.7, "mean_absolute_difference_in_changes_between_members_as_percent_of_their_mean_size": 13.9}, "TASK against r²SCAN+rVV10": {"on_each_member's_sign": {"agree": 2, "disagree": 0}, "on_each_pair's_order": {"agree": 1, "disagree": 0}, "mean_difference": -0.495, "mean_absolute_difference_as_percent_of_the_mean_size": 16.8, "mean_absolute_difference_in_changes_between_members_as_percent_of_their_mean_size": 6.8}}}]}